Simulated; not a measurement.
{"formula": "MgHfN2", "space_group": "I4_1/amd", "property": "point defect", "of": {"defect": "interstitial H"}, "method": {"name": "HSE06 supercell at one k-point, with the atoms held where r²SCAN left them after a search in PBEsol, and corrected for its size", "program": "VASP 6.6.1, with our DFT code for the band gap and the permittivities, and pydefect 0.10.1 for the correction", "known_error": "Hydrogen's levels were 0.09 eV from measured ones on average in eight semiconductors."}, "notes": ["Charges from +1 to −1 were calculated, in a supercell of 80 atoms whose images lie 9.9 Å apart. There, at one mean-value k-point, away from Γ, VASP relaxed ten defect structures with PBEsol, and then, with r²SCAN, the best at each charge that the defect held. A relaxation stops, often at its first step in the second functional, once it is predicted to gain under 4 meV more in the first or 8 meV in the second, and that gain is counted. One that runs out of steps may have up to 50 meV left. The size correction (after Kumagai and Oba) uses a static permittivity of 38 to 46 by axis.", "Only its likeliest places were calculated, so a lower one may have been missed. Only the nearest neighbours are listed, so longer bonds may be left out.", "A shallow level's depth isn't the hybrid's own, since the model takes its mass and permittivity from the study in r²SCAN.", "The remaining notes are on the crystal's structure and ground state.", "The gap in r²SCAN is typically 20 to 30% too narrow, by our tests."], "caution": "Some of these results are doubtful; see the notes after them.", "structure": {"origin_choice": 2, "cell": {"a": 4.418, "c": 9.142}, "sites": [["Mg", "4a", 0, 0.75, 0.125], ["Hf", "4b", 0, 0.25, 0.375], ["N", "8e", 0, 0.25, 0.1353]], "relaxed_in": "r²SCAN", "starting_structure": "a calculated one from the Open Quantum Materials Database"}, "values": {"host_band_gap_eV": 1.78, "stable_charges": [1, 0], "transition_levels": [{"charges": "+1/0", "above_valence_band_eV": 1.78, "below_conduction_band_eV": 0.0, "kind": "shallow donor"}]}, "ground_state": {"method": "r²SCAN", "program": "our DFT code", "energy_above_hull_meV_per_atom": 0, "magnetic_order": "none"}, "notes_on_the_results": {"notes": ["VASP then ran HSE06 on two of the defect's structures and on the perfect cell, with the atoms held. Those are the states that were stable in r²SCAN or might become so, and the hybrid hasn't tested any other charge. The valence-band top is the perfect cell's highest level, moved by r²SCAN's step from its k-point to the true top, and the gap of 1.8 eV is HSE06's by our DFT code. These values leave out spin–orbit coupling, which narrows the ground state's gap by 0.06 eV.", "As the Fermi level rises through the gap, the defect's charge goes from +1 to 0. (+1/0) is shallow: no deeper state of its electron was found, and a hydrogen-like model with a calculated band mass of 0.28 free-electron masses binds it by under 0.01 eV. No negative state was found to be stable in the gap.", "Counting from the valence-band top, the study from r²SCAN's energies, in the same gap, has (+1/0) shallow, under 0.01 eV from the conduction-band bottom by a hydrogen-like model.", "At a charge of +1, it has 1 N at 1.02 Å.", "In HSE06 some of the charge is in a band at a charge of 0, so that state is left out.", "These further numbers aren't settled. A state at a charge of 0 isn't counted, since some of the charge is in a band. If it is counted, then by HSE06's own states, at +1 and 0, (+1/0) lies 0.67 eV inside the conduction band. The energy of so spread an electron depends on the cell. At its one k-point, the perfect crystal's lowest empty level lies 0.87 eV above the conduction-band bottom, and the electron gains up to 0.15 eV by exchange with itself."]}, "run_times": {"this_property": ["Our DFT code, r²SCAN single point (8 atoms, 5×5×5 k-mesh): 7 s on 4 vCPUs (AMD EPYC).", "Our DFT code, HSE06 single point (8 atoms, 6×6×6 k-mesh): 21 s on 16 vCPUs (AMD EPYC).", "Our DFT code, r²SCAN single point with band energies (8 atoms, 245 k-points, bands at 4 k-points): 7 s on 4 vCPUs (AMD EPYC).", "Our DFT code, r²SCAN DFPT Γ-point phonons, permittivity and Born charges with their ground state (8 atoms, 245 k-points, further k-points of its own for the field's response): 14 s on 16 vCPUs (AMD EPYC).", "pydefect, finite-size charge corrections, 11 runs: 2 to 3 s each on 4 vCPUs, summing to 23 s.", "Its runs, timed or not, include those on the perfect crystal, and the semilocal search for the defect's structures."]}}